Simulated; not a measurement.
{"formula": "TiNi3", "space_group": "P6_3/mmc", "property": "the elastic constants, and the bulk, shear and Young's moduli", "method": {"name": "small strains, starting from the crystal as relaxed in r²SCAN+D4", "program": "our DFT code", "run_in": "r²SCAN+D4", "as_run": ["Our DFT code strained the relaxed crystal, in r²SCAN+D4."], "in_general": "The cell is strained slightly along each independent direction, its atoms are relaxed, and the elastic constants are read from the stresses, in the ground state's own method and magnetic order. The moduli are Hill's means for a dense polycrystal at 0 K. They say how a perfect crystal gives at first, and nothing of when it yields or breaks. Our DFT code, VASP or ABINIT gives the forces and stresses, and our own scripts fit the constants to them. Outside our DFT code they also relax the atoms, and they correct VASP's stress for its cutoff."}, "notes": ["Our DFT code strained the relaxed crystal, in r²SCAN+D4."], "structure": {"cell": {"a": 5.04, "c": 8.216}, "sites": [["Ti", "2a", 0, 0, 0], ["Ti", "2c", "1/3", "2/3", 0.25], ["Ni", "6g", 0.5, 0, 0], ["Ni", "6h", 0.8278, 0.6556, 0.25]], "relaxed_in": "r²SCAN+D4", "starting_structure": "a measured one from the Crystallography Open Database"}, "values": {"bulk_modulus_in_GPa": 219, "shear_modulus_in_GPa": 110, "Young's_modulus_in_GPa": 283}, "notes_on_the_results": {"notes": ["Elastic constants in GPa (atoms relaxed under strains of about 2%, x along a and y in the plane of a and b): C₁₁ = 378, C₁₂ = 151, C₁₃ = 126, C₃₃ = 410, C₄₄ = 94.6.", "A polycrystal, by Hill's mean: bulk modulus 219 GPa, shear modulus 110 GPa, Young's modulus 283 GPa, Poisson's ratio 0.28.", "A scan of these strained cells with the program dftd4 found no sharp step in D4."]}, "run_times": {"this_calculation": ["Our DFT code, r²SCAN+D4 relaxation in a fixed cell for the elastic constants, 5 runs (16 atoms, 1,764 k-points): from 39 s (3 steps) to 8.9 min (4 steps) on 16 vCPUs, summing to 16 min.", "dftd4, D4 dispersion coefficients under strain (16 atoms): 2 s on 4 vCPUs (AMD EPYC).", "Together these used 4.3 vCPU-hours."]}}